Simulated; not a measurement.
{"material": "amorphous In₈₀Zr₁₂Hf₈ oxide", "nominal_atomic_percent": {"Hf": 3.08, "In": 30.77, "O": 61.54, "Zr": 4.62}, "how_its_cells_were_made": "The learned potential PET-MAD-S 1.6 cooled 6 melts of about 98 atoms (starting temperature 3100 to 3600 K) at 72 to 210 K/ps, with its pressure corrected to DFT's, to 45% of their starting temperature, and then to 300 K in a few ps. VASP, in r²SCAN+rVV10 without spin, then relaxed each glass's atoms and volume at 0 K. Springs kept the hot anions from pairing. So fast a quench leaves more disorder than a real glass has, and the composition may really crystallise or unmix.", "cell": "Number 2 of 6. One cell's values scatter about the glass's.", "atoms_in_the_cell": {"Hf": 3, "In": 30, "O": 59, "Zr": 4}, "structure": {"method": "A learned potential's quench, last relaxed in r²SCAN+rVV10 by our DFT code.", "cubic_cell_side_angstrom": 10.815, "positions_angstrom": {"Hf": [[9.4, 1.78, 9.99], [3.64, 10.18, 10.26], [2.12, 9.93, 3.55]], "In": [[5.51, 2.01, 7.52], [8.64, 7.5, 0.02], [4.63, 7.32, 4.33], [0.24, 4.88, 4.62], [0.2, 1.94, 2.74], [2.14, 3.01, 10.23], [2.89, 3.71, 2.42], [10.47, 4.97, 1.16], [2.72, 1.87, 5.2], [8.76, 2.65, 6.43], [7.48, 4.6, 9.56], [5.51, 3.97, 4.91], [1.21, 0.61, 8.2], [5.1, 0.92, 3.0], [0.65, 10.09, 0.53], [8.04, 3.23, 2.33], [2.41, 7.09, 1.78], [10.04, 8.88, 8.38], [10.67, 4.61, 8.37], [6.84, 9.99, 9.53], [10.31, 10.24, 5.45], [7.35, 10.03, 5.28], [7.7, 6.49, 3.65], [5.38, 5.53, 1.19], [5.69, 8.98, 1.7], [8.31, 0.0, 2.2], [7.43, 7.47, 6.99], [3.21, 4.98, 6.99], [1.68, 7.77, 6.46], [5.75, 2.18, 0.03]], "O": [[0.98, 0.6, 4.62], [3.48, 8.56, 5.67], [6.0, 7.11, 2.54], [7.5, 1.08, 9.93], [9.49, 6.51, 4.74], [8.76, 0.64, 6.1], [2.45, 8.65, 0.13], [2.89, 0.8, 7.02], [10.34, 3.95, 6.38], [1.26, 6.02, 0.3], [3.05, 9.25, 8.53], [4.67, 5.7, 5.54], [6.47, 10.18, 3.38], [3.51, 6.73, 8.07], [9.43, 5.59, 9.89], [0.72, 9.67, 7.1], [1.59, 3.2, 4.04], [3.68, 0.17, 4.34], [9.04, 1.59, 3.38], [8.06, 8.38, 8.97], [1.98, 4.68, 8.82], [4.99, 0.4, 9.01], [6.62, 5.9, 8.0], [7.62, 9.36, 0.8], [2.1, 0.68, 10.13], [5.72, 8.66, 7.76], [6.79, 2.93, 6.11], [0.43, 2.52, 9.06], [6.69, 4.02, 0.73], [1.68, 0.44, 2.12], [8.87, 8.85, 6.49], [6.67, 7.85, 5.06], [4.34, 2.75, 3.65], [5.8, 0.21, 6.35], [1.71, 5.79, 5.82], [6.92, 4.59, 3.52], [5.73, 3.32, 9.08], [9.9, 4.07, 3.01], [0.56, 7.05, 8.14], [4.62, 10.81, 1.15], [0.88, 6.16, 2.98], [5.26, 8.79, 10.39], [9.95, 0.67, 0.93], [3.64, 8.52, 2.85], [0.89, 8.64, 4.69], [4.0, 3.15, 6.42], [9.09, 6.75, 1.92], [10.55, 8.45, 10.39], [3.86, 3.03, 0.59], [10.14, 0.12, 9.02], [9.16, 9.44, 3.7], [0.91, 8.77, 2.19], [6.71, 6.47, 10.57], [1.16, 3.33, 1.26], [9.24, 3.27, 0.51], [8.76, 3.21, 8.51], [6.74, 1.6, 1.85], [3.75, 5.58, 2.55], [3.95, 6.4, 10.6]], "Zr": [[2.05, 7.02, 9.6], [4.19, 9.92, 6.96], [10.38, 7.75, 3.33], [5.27, 7.09, 9.13]]}}, "density": {"method": "The volume that VASP's r²SCAN+rVV10 gave after the learned potential's quench.", "known_error": "It was 4% from the measured density (root mean square) in 45 oxide glasses and dense films.", "g_per_cm3": 6.94}, "thermal_conductivity": {"method": "Calculated by the harmonic theory of Allen and Feldman, in r²SCAN+rVV10 without spin, by our plane-wave PAW DFT code. That relaxed the cell's atoms again at its volume, to 0.003 eV/Å, and found its force constants by perturbation theory, at 500 eV and Γ. They were interpolated to 4×4×4 wavevectors, with the long-ranged forces of the Born charges. A mode's diffusivity sums its couplings to the others by the heat flux, and we gave that sum's delta function a Gaussian's standard deviation of 1 meV, which is four spacings of the lower half of the modes. The modes have Bose–Einstein statistics, and the structure is frozen at every temperature. Anharmonicity, the long free paths of sound waves, any electrons' heat and a film's interfaces are left out.", "known_error": "It usually reads low, and it failed its check on films. For about 55 bulk oxide glasses at room temperature, it gave a median 0.8 of the measured value, and 0.65 to 1.1 for eight in ten. About a quarter of those were measured as diffusivities, which we multiplied by our own heat capacities. For 19 oxide and nitride films the median was 0.8 too, but that range was 0.5 to 1.6, and it predicted the changes between one laboratory's films no better than assuming none. In–Zn and In–Ga–Zn oxides read 0.45 to 0.75, and no oxide of Hf or Zr could be checked. Other temperatures are nearly unchecked, and the cold values can be much lower still, as Si₃N₄'s was at 100 K.", "cautions": ["Some of these results are doubtful; see the notes after them."], "at_300_k_w_per_m_k": 0.862, "along_x_y_and_z_at_300_k_w_per_m_k": [0.888, 0.845, 0.853], "by_temperature_w_per_m_k": {"100 K": 0.472, "150 K": 0.626, "200 K": 0.735, "250 K": 0.81, "300 K": 0.862, "400 K": 0.924, "500 K": 0.957, "600 K": 0.977}, "notes_on_the_results": {"cautions": ["In this cell, some interpolated modes away from Γ are imaginary, and are left out."]}}, "dielectric_response": {"method": "Perturbation theory in r²SCAN+rVV10 by our DFT code, on a shifted 2×2×2 mesh, with the ions' part from the harmonic modes at Γ. One soft mode can dominate that part in a cell.", "known_error": "These weren't themselves checked against measurements. In 356 oxide cells both constants were a median 2% above those of a method in VASP, whose static constant erred by about 25% against measured oxides. That one was 1.6 to 1.8 times too high for five of nine films with much La or Zr, and only 0.4 to 0.6 of the four highest measured constants, those of Nb₂O₅, SrTa₂O₆, LaLuO₃ and a bismuth borate.", "electronic_dielectric_constant": 4.5, "static_dielectric_constant": 26.4, "mean_born_charges_e": {"Hf": 4.91, "In": 3.31, "O": -2.27, "Zr": 5.0}}, "notes_on_the_results": {"remarks": ["1 of the 6 melts showed Bragg peaks at first, and ended amorphous only when cooled again, faster."]}, "run_times": ["r²SCAN+rVV10 relaxation, perturbation theory with a field and Allen–Feldman sums in our DFT code (96 atoms): 676 s on 16 vCPUs (AMD EPYC)."]}